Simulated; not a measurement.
{"formula": "Ca5P4", "space_group": "Cmce", "property": "Bader charges", "method": {"name": "r²SCAN, with Bader's analysis of the density", "program": "our DFT code", "known_error": "In our tests on over 100 crystals, our DFT code's and VASP's mean charges of an element differed by 0.01 e in the median, and by about 0.3 e at most, in perchlorates, where our DFT code's match a calculation with all the electrons."}, "notes": ["Sites are numbered by element in the order of the structure's list, and are given only where an element's atoms differ by 0.05 e or more.", "A Bader charge is not an oxidation state: in a salt it's usually smaller, and in an alloy it also counts how the atoms share the space.", "Our own script averages the atoms' charges, and gives any maximum of the density on a bond between two like atoms of a non-metal or metalloid to those atoms."], "structure": {"cell": {"a": 14.908, "b": 7.499, "c": 7.533}, "sites": [["Ca", "4a", 0, 0, 0], ["Ca", "16g", 0.147, 0.1688, 0.3364], ["P", "8d", 0.1962, 0, 0], ["P", "8f", 0, 0.1076, 0.6073]], "relaxed_in": "r²SCAN", "starting_structure": "a calculated one from the Open Quantum Materials Database"}, "values": {"mean_charges_e": {"Ca": 1.41, "P": -1.76}, "charges_of_unlike_sites_e": {"P1": -2.06, "P2": -1.45}, "mean_basin_volumes_Å3": {"Ca": 14.3, "P": 34.8}}, "ground_state": {"method": "r²SCAN", "program": "our DFT code", "energy_above_hull_meV_per_atom": 0, "magnetic_order": "none"}, "notes_on_the_results": {"notes": ["The remaining notes are on the crystal's structure and ground state.", "At its size, the gap in r²SCAN is typically 20 to 40% too narrow, by our tests, and can be under half the real one."]}, "run_times": {"this_property": ["Our DFT code, r²SCAN single point with Bader charges (18 atoms, 90 k-points): 27 s on 4 vCPUs (AMD EPYC)."]}}